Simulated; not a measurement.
{"formula": "Cs3KPo2", "space_group": "P-4m2", "property": "relaxed structure and formation energy", "method": {"name": "r²SCAN+rVV10", "program": "our DFT code", "known_error": "On compounds with a large volume per atom in our tests, it missed measured formation enthalpies by 0.06 eV per atom and volumes by 1.7% on average."}, "notes": ["A learned potential took the relaxation's first steps, and DFT finished it. No distortion of lower symmetry was looked for, except any that an order of spins or orbitals brings, so the crystal may be unstable against one.", "The values with spin–orbit coupling rest on a further run, with no atom moved. All the others leave it out. In our tests on six compounds, our DFT code and VASP differed by 0.01 eV per atom on average in the coupling's effect on the formation energy.", "The hull is built from a list of measured and predicted phases of these elements, in the same method. Most of those were relaxed by a learned potential and then loosely by DFT, which in a few left the potential's cell as it was.", "Without spin–orbit coupling, which lowers free atoms of Tl, Pb, Bi and Po, the cohesive energy is too high.", "The density takes Po's mass number as 209.", "A label such as Cs1 counts that element's sites, in the structure's order.", "The formation energy is relative to bcc Cs, bcc K and simple cubic Po.", "Our list of phases has no other structure of this formula, so none was compared.", "Nearly all the compounds of Po from which the hull is built are copies of like elements' compounds, so a missing competing phase is likelier than usual.", "Polonium has no stable isotope, so this crystal is radioactive.", "Without spin–orbit coupling, the gap in r²SCAN+rVV10 of a compound of Pb, Bi or Po can be far wider than the real one, as it is in PbTe and Bi₂Te₃.", "With spin–orbit coupling a gap in r²SCAN+rVV10 is usually too narrow, so it needn't be nearer the real one than the gap without."], "values": {"formation_energy_eV_per_atom": -1.079, "energy_above_hull_meV_per_atom": 56, "cohesive_energy_eV_per_atom": 2.44, "band_gap_eV": 1.62, "gap_is_direct": false, "least_direct_gap_eV": 1.75, "density_g_per_cm3": 4.05, "volume_Å3_per_atom": 58.41, "magnetic_order": "none", "formation_energy_with_spin_orbit_eV_per_atom": -1.02, "band_gap_with_spin_orbit_eV": 1.18, "least_direct_gap_with_spin_orbit_eV": 1.24, "dimensions_of_bonding": 3, "is_polar": false, "nearest_neighbours_Å": {"Cs–Po": 3.79, "K–Po": 3.79}, "neighbours": {"Cs1": "4 Po at 3.90 Å, 2 K at 4.44 Å and 4 Cs at 4.44 Å", "Cs2": "4 Po at 3.90 Å and 6 Cs at 4.44 Å", "Cs3": "4 Po at 3.79 Å, 2 Cs at 4.44 Å and 4 K at 4.44 Å", "K": "4 Po at 3.79 Å and 6 Cs at 4.44 Å", "Po": "6 Cs (2 at 3.79 and 4 at 3.90 Å) and 2 K at 3.79 Å"}, "lowest_mixture_of_other_formulas": [{"formula": "Cs2Po", "space_group": "P6_3/mmc", "share_of_atoms": 0.5, "formation_energy_eV_per_atom": -1.135, "structure_is_by_analogy": true}, {"formula": "CsKPo", "space_group": "Pnma", "share_of_atoms": 0.5, "formation_energy_eV_per_atom": -1.137, "structure_is_by_analogy": true}], "energy_above_that_mixture_meV_per_atom": 56}, "structure": {"cell": {"a": 6.284, "c": 8.876}, "sites": [["Cs", "1a", 0, 0, 0], ["Cs", "1b", 0.5, 0.5, 0], ["Cs", "1c", 0.5, 0.5, 0.5], ["K", "1d", 0, 0, 0.5], ["Po", "2g", 0, 0.5, 0.261]], "relaxed_in": "r²SCAN+rVV10", "before_relaxation": {"source": "a guess, made by putting other elements into another crystal's structure, with its cell estimated from like compounds, by learned potentials and a fit to DFT's volumes", "space_group": "P-4m2", "cell": {"a": 6.328, "c": 8.944}, "sites": [["Cs", "1a", 0, 0, 0], ["Cs", "1b", 0.5, 0.5, 0], ["Cs", "1c", 0.5, 0.5, 0.5], ["K", "1d", 0, 0, 0.5], ["Po", "2g", 0, 0.5, 0.2606]]}}, "notes_on_the_results": {"notes": ["The relaxed crystal is itself among the listed phases, one built by analogy with a form of Cs₃KTe₂.", "No moments survive from a start with parallel spins.", "The band gap is indirect, from M to Γ. The least direct gap lies at Γ."]}, "run_times": {"relaxation_and_ground_state": ["The learned potential PET-MAD, first guess at the structure, which DFT may not use (6 atoms): 16 s on 4 vCPUs (AMD EPYC).", "Our DFT code, r²SCAN+rVV10 single point, 2 runs (6 atoms, 36 k-points): 26 s and 66 s (spin-polarised) on 4 vCPUs (Intel Xeon).", "Our DFT code, r²SCAN+rVV10 relaxation, 2 runs (6 atoms): 78 s (108 k-points, 2 steps) and 2.4 min (36 k-points, 8 steps) on 4 vCPUs (Intel Xeon).", "Our DFT code, r²SCAN+rVV10 single point with band energies, 2 runs (6 atoms, 36 k-points): 35 s (bands at 13 k-points) and 58 s (bands at 42 k-points) on 4 vCPUs (Intel Xeon).", "Our DFT code, r²SCAN+rVV10+SOC single point with band energies, 2 runs (6 atoms, 36 k-points): 51 s (bands at 10 k-points) and 2.4 min (with a search for the band edges over many further k-points) on 16 vCPUs (Intel Xeon).", "Together these used 80 vCPU-minutes."]}}